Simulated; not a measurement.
{"reaction": "[Ga(H₂O)₆]³⁺ + C₆H₄N₃⁻ ⇌ [Ga(C₆H₅N₃)(OH)(H₂O)₄]²⁺ + H₂O", "what": "Binding of C₆H₄N₃⁻, to give Ga(III) with 1 × benzotriazole, at a net charge of +2", "ligand": {"name": "benzotriazole", "as_a_neutral_molecule": "C₆H₅N₃", "SMILES_without_its_movable_protons,_and_with_its_donors_numbered": "c12ccccc1[n-:1][n:2][n:3]2"}, "about": "An equilibrium in water at 25 °C and infinite dilution, of the sort that decides what wet etches, cleans and polishes dissolve and keep in solution. A complex here has one central atom, and is given in its lowest form found, with whatever number of bound waters that has. Ions and ligands are crossed to fill series, so many of these species would really precipitate, polymerise or react further, or form too slowly to be seen, and none of that is considered.", "series": ["Binding of C₆H₄N₃⁻, to give M(III) with 1 × benzotriazole, at a net charge of +2", "Binding of L, with a charge of −1, to give Ga(III) with 1 × L, at a net charge of +2", "Binding of C₆H₄N₃⁻, to give Ga(III) with n × benzotriazole, at a net charge of +3 − n"], "method": {"solvent": "There are two models of the water, both inside a continuum. The fuller one gives each solute 12 explicit outer waters, beyond any that are bound to its centre. The other has no outer waters. The continuum has no hydrogen bonds, and hydrates small or highly charged ions too weakly, so without outer waters a reaction that neutralises charge is often too favourable by many powers of ten.", "structures": "The learned potential OrbMol-v2, with a cheap continuum and corrections from DFT, searched the number of bound waters, the donors, the protons' places, the shape and the conformation. The lowest forms were then relaxed in B3LYP-D4 by PySCF, in C-PCM water with SMD's radii, with def2-SVP on H to F, def2-TZVP on heavier atoms (less the main groups' f functions), and diffuse functions on N, chalcogens and halogens. They were ranked by their free energy in ωB97M-V, the main method, less 8 kJ/mol for each bound water, which is our estimate of its gain from outer waters. The lowest was given outer waters, as were any close second and any likely form with one or two more bound waters, which may last only among outer ones. The lowest of those was then taken, by that method and the potential's vibrations, or by DFT's own where those were in doubt. It's used in every method. The model with no outer waters uses the form from which that cluster was begun, which needn't be its own lowest. Except under its clusters, a species is described below as it is with no outer waters.", "outer_waters": "The learned potential searched about 250 arrangements of the outer waters on that form, and B3LYP-D4 relaxed the whole of the likeliest cluster in which the solute keeps its protons and ligands. Its vibrations are from one-sided differences of DFT's forces, less the potential's estimate of their anharmonic error. A solute X has the chemical potential of X(H₂O)₁₂, less that of (H₂O)₁₂ at a twelfth of the liquid's concentration. One minimum so stands for the liquid's many arrangements. Bound waters may come off as it relaxes, which leaves more than 12 outer ones, and those further ones are subtracted at water's own chemical potential. The solute's conformation isn't searched again among the waters, so it may keep an inner hydrogen bond that they would really open. A free ligand, or an ion with only water's ligands, usually has the mean of two or three independent searches. Any CCSD(T) value with outer waters is ωB97M-V's, plus what CCSD(T) changes in the reaction without them, in which each proton is for this counted as H₃O⁺ less H₂O. There is none if a species has another form among the waters.", "free_energies": "All methods share the terms for nuclear motion: a rigid rotor with B3LYP-D4's unscaled harmonic vibrations, from differences of its forces, with Grimme's free-rotor entropy for modes under about 100 cm⁻¹. Small imaginary wavenumbers, which waters' nearly free turns often give, count as real. The terms include the spin's multiplicity and the symmetry number, which for a complex and its clusters is that of its donors on the nearest ideal polyhedron, halved if it's chiral and its ligand isn't. A linear complex has the whole molecule's, if that is larger. Other forms, conformers and orbital degeneracy aren't counted. Solutes are at 1 mol/L, and water is the pure liquid.", "energies": "Final energies are single points by PySCF, in the def2-TZVPD basis with density fitting, in SMD's continuum of water at 25 °C, with SMD18's radii for Br and I and at least 2 Å for each metal. Elements past Kr have def2's scalar-relativistic core potentials, and there is no other relativity, no spin–orbit coupling and no counterpoise correction. The second continuum is C-PCM, with 1.2 times the van der Waals radii (1.32 Å for H, and at least 2.4 Å for metals) and no surface tensions. The values in a vacuum are on the same structures. There most ions with two or more negative charges don't bind their last electrons, which only the basis holds in.", "water": "With outer waters, a water molecule's chemical potential is the step from (H₂O)₁₂ to (H₂O)₁₃, by the means of about 16 searches of each. Without them, it's that of one molecule in the continuum, at 55.34 mol/L.", "properties": "Charges, spins and Wiberg's bond orders are of ωB97M-V's orbitals in SMD, in intrinsic atomic orbitals that are built on the free atoms' Hartree–Fock orbitals. The frontier levels are that calculation's too, where the lowest empty one is often a diffuse state, and the dipole is about the centre of mass.", "tests": "Of 464 species that were searched again with twice the starts, 13 came out over 14 kJ/mol lower with outer waters, which is 2.5 powers of ten in a constant, and 13 as much higher. The largest fall was 25 kJ/mol. Of 925 searches of outer waters on ions that had several, 1 ended over 25 kJ/mol above their middle one, or the lower of two. Such a stray is left out, but wouldn't be noticed in a complex with a ligand, which nearly always has only one. In 189 reactions with no outer waters, ωB97M-V/def2-QZVPPD was 2.9 kJ/mol from the main method on average (4.2% of their free energies' mean size). In 189 reactions with no outer waters, ωB97M-V by Psi4 was 0.9 kJ/mol from the main method on average (1.3% of their free energies' mean size).", "runs": "The runs below include those on rival forms, whose warnings needn't apply to the forms that are used."}, "results": [{"model": "with 12 outer waters", "equation": "[Ga(H₂O)₆]³⁺ + C₆H₄N₃⁻ ⇌ [Ga(C₆H₅N₃)(OH)(H₂O)₄]²⁺ + H₂O", "known_error": "Against 553 binding constants that were measured, or follow from measured constants, ωB97M-V's values with 12 outer waters were 2.5 powers of ten off on average (50% of their mean size), with a mean error of +1.8. The other methods' average misses were: PBE0-D3(BJ) 3.3, r²SCAN-D4 2.9, CCSD(T) 2.5 (on 131). Between like-charged cases that differ only in the ion or the ligand, the 2741 changes were off by 67% of their measured mean size, and 92% of the 1754 of a power of ten or more had the right sign. Within one oxidation state, the 2708 changes were off by 67% of their measured mean size, and 92% of the 1736 of a power of ten or more had the right sign. The check of ωB97M-V, whose marks were 2 powers of ten, 50% and 85%, was missed. For the 270 with a ligand that we class, like this one, as binding by one donor, the mean error was +0.3, with a standard deviation of 1.9. For the 51 with this case's charges, the mean error was +0.3, with a standard deviation of 2.1. For the 7 with this ion, the mean error was +3.3, with a standard deviation of 3.2. Too few have this ligand to give an error for those.", "scatter": "Independent searches of one solute's outer waters scatter by about 6 kJ/mol, which here is a standard deviation of about 1.3 in the value.", "log₁₀ K of binding": {"ωB97M-V": 6.0, "PBE0-D3(BJ)": 5.3, "r²SCAN-D4": 5.0}, "agreement": "The 3 methods agree in sign, and span 1.0, or 17% of ωB97M-V's value. They share the structures and the model of the water, whose errors aren't in that spread."}, {"model": "with no outer waters", "equation": "[Ga(H₂O)₆]³⁺ + C₆H₄N₃⁻ ⇌ [Ga(C₆H₅N₃)(OH)(H₂O)₄]²⁺ + H₂O", "known_error": "Against 553 binding constants that were measured, or follow from measured constants, ωB97M-V's values with no outer waters were 9.3 powers of ten off on average (185% of their mean size), with a mean error of +9.3. The other methods' average misses were: PBE0-D3(BJ) 10.0, r²SCAN-D4 10.1, LC-ωPBE-D3(BJ) 10.4, CCSD(T) 9.1 (on 188). Between like-charged cases that differ only in the ion or the ligand, the 2741 changes were off by 121% of their measured mean size, and 93% of the 1754 of a power of ten or more had the right sign. Within one oxidation state, the 2708 changes were off by 120% of their measured mean size, and 93% of the 1736 of a power of ten or more had the right sign. The check of ωB97M-V, whose marks were 2 powers of ten, 50% and 85%, was missed. For the 270 with a ligand that we class, like this one, as binding by one donor, the mean error was +6.9, with a standard deviation of 5.1. For the 51 with this case's charges, the mean error was +10.5, with a standard deviation of 5.4. For the 7 with this ion, the mean error was +16.2, with a standard deviation of 8.6. Too few have this ligand to give an error for those.", "log₁₀ K of binding": {"ωB97M-V": 16.0, "PBE0-D3(BJ)": 16.8, "r²SCAN-D4": 16.3, "LC-ωPBE-D3(BJ)": 17.9}, "agreement": "The 4 methods agree in sign, and span 1.9, or 12% of ωB97M-V's value. They share the structures and the model of the water, whose errors aren't in that spread.", "in_another_continuum": {"ωB97M-V in C-PCM": 24.9}}], "free_energy's_parts_kJ_per_mol": {"ωB97M-V energy in a vacuum": -1457.0, "ωB97M-V SMD solvation": 1351.5, "B3LYP-D4 nuclear motion, with spin and symmetry": 14.0, "total with no outer waters": -91.4, "ωB97M-V change to the model with outer waters": 57.3, "total with 12 outer waters": -34.1}, "species": [{"species": "[Ga(H₂O)₆]³⁺", "spin": "singlet", "coordination_number": 6, "shape": "octahedral", "bonds_to_the_centre": [{"donor": "H₂O", "B3LYP-D4_lengths_Å": [1.991, 1.992, 1.993, 1.997, 1.997, 1.997], "ωB97M-V_bond_orders": [0.4, 0.4, 0.4, 0.41, 0.41, 0.41]}], "ωB97M-V_charges_e": {"Ga": 1.45, "H₂O, on average": 0.26}, "most_positive_proton": {"on": "O", "ωB97M-V_charge_e": 0.459, "B3LYP-D4_bond_length_Å": 0.974}, "ωB97M-V_levels_eV": {"highest filled": -13.334, "lowest empty": 0.024}, "ωB97M-V_dipole_D": 5.44, "ωB97M-V_SMD_solvation_energy_kJ_per_mol": -2002.0, "B3LYP-D4_zero_point_energy_kJ_per_mol": 399.4, "symmetry_number": 24, "searched": {"relaxations by the learned potential": 264, "constitutions ranked by DFT": 7, "forms that DFT began to relax": 4}, "its_clusters_with_outer_waters": [{"hydrogen_bonds_given_to_the_outer_waters": 12, "hydrogen_bonds_taken_from_them": 1, "ωB97M-V_charge_on_them_e": 1.03, "B3LYP-D4_bonds_to_the_centre_Å": {"H₂O": [1.981, 1.985, 1.989, 1.994, 2.031, 2.034]}, "ωB97M-V_chemical_potential_less_that_with_no_outer_waters_kJ_per_mol": -91.6}, {"hydrogen_bonds_given_to_the_outer_waters": 12, "hydrogen_bonds_taken_from_them": 2, "ωB97M-V_charge_on_them_e": 1.04, "B3LYP-D4_bonds_to_the_centre_Å": {"H₂O": [1.981, 1.982, 1.991, 1.997, 2.013, 2.026]}, "ωB97M-V_chemical_potential_less_that_with_no_outer_waters_kJ_per_mol": -92.7}, {"hydrogen_bonds_given_to_the_outer_waters": 12, "hydrogen_bonds_taken_from_them": 1, "ωB97M-V_charge_on_them_e": 1.04, "B3LYP-D4_bonds_to_the_centre_Å": {"H₂O": [1.988, 1.988, 1.991, 1.993, 2.008, 2.031]}, "ωB97M-V_chemical_potential_less_that_with_no_outer_waters_kJ_per_mol": -103.5}]}, {"species": "C₆H₄N₃⁻", "spin": "singlet", "ωB97M-V_most_negative_donor's_charge_e": -0.39, "ωB97M-V_levels_eV": {"highest filled": -8.042, "lowest empty": 1.337}, "ωB97M-V_dipole_D": 9.48, "ωB97M-V_SMD_solvation_energy_kJ_per_mol": -246.2, "B3LYP-D4_zero_point_energy_kJ_per_mol": 244.1, "symmetry_number": 2, "searched": {"relaxations by the learned potential": 176, "constitutions ranked by DFT": 1, "forms that DFT began to relax": 2}, "its_clusters_with_outer_waters": [{"hydrogen_bonds_given_to_the_outer_waters": 0, "hydrogen_bonds_taken_from_them": 5, "ωB97M-V_charge_on_them_e": -0.36, "ωB97M-V_chemical_potential_less_that_with_no_outer_waters_kJ_per_mol": -1.6}, {"hydrogen_bonds_given_to_the_outer_waters": 0, "hydrogen_bonds_taken_from_them": 5, "ωB97M-V_charge_on_them_e": -0.35, "ωB97M-V_chemical_potential_less_that_with_no_outer_waters_kJ_per_mol": -9.4}, {"hydrogen_bonds_given_to_the_outer_waters": 0, "hydrogen_bonds_taken_from_them": 4, "ωB97M-V_charge_on_them_e": -0.36, "ωB97M-V_chemical_potential_less_that_with_no_outer_waters_kJ_per_mol": -2.5}]}, {"species": "[Ga(C₆H₅N₃)(OH)(H₂O)₄]²⁺", "spin": "singlet", "coordination_number": 6, "shape": "octahedral", "opposite_each_other": ["H₂O and H₂O", "H₂O and OH", "H₂O and ring N (like atom 1) of C₆H₅N₃"], "bonds_to_the_centre": [{"donor": "ring N (like atom 1) of C₆H₅N₃", "B3LYP-D4_lengths_Å": [2.043], "ωB97M-V_bond_orders": [0.43]}, {"donor": "OH", "B3LYP-D4_lengths_Å": [1.851], "ωB97M-V_bond_orders": [0.68]}, {"donor": "H₂O", "B3LYP-D4_lengths_Å": [2.053, 2.059, 2.063, 2.081], "ωB97M-V_bond_orders": [0.35, 0.36, 0.36, 0.34]}], "ωB97M-V_charges_e": {"Ga": 1.32, "C₆H₅N₃": 0.33, "OH": -0.55, "H₂O, on average": 0.22}, "the_ligands'_movable_protons_are_on": {"ring N (like atom 1)": 1}, "most_positive_proton": {"on": "O", "ωB97M-V_charge_e": 0.449, "B3LYP-D4_bond_length_Å": 0.973}, "ωB97M-V_levels_eV": {"highest filled": -9.454, "lowest empty": 0.009}, "ωB97M-V_dipole_D": 15.57, "ωB97M-V_SMD_solvation_energy_kJ_per_mol": -865.9, "B3LYP-D4_zero_point_energy_kJ_per_mol": 584.5, "symmetry_number": 1, "searched": {"relaxations by the learned potential": 660, "constitutions ranked by DFT": 49, "forms that DFT began to relax": 14}, "other_forms": [{"form": "[Ga(C₆H₅N₃)(OH)(H₂O)₃]²⁺", "spin": "singlet", "shape": "trigonal bipyramidal", "donors": {"ring N (like atom 1) of C₆H₅N₃": 1, "H₂O": 3, "OH": 1}, "the_ligands'_movable_protons_are_on": {"ring N (like atom 1)": 1}, "free_energy_above_it_with_no_outer_waters_kJ_per_mol": {"ωB97M-V": 18.8, "PBE0-D3(BJ)": 13.2, "r²SCAN-D4": 21.4, "LC-ωPBE-D3(BJ)": 11.4}}], "B3LYP-D4_harmonic_wavenumbers_cm⁻¹": "73i 30 60 77 125 126 132 143 149 159 170 178 190 196 206 214 224 227 261 298 309 323 366 391 444 451 458 462 511 521 552 579 594 651 668 679 686 696 704 714 776 797 802 838 888 918 994 1014 1036 1065 1131 1147 1202 1271 1315 1328 1366 1430 1433 1486 1545 1571 1575 1576 1592 1648 1680 3198 3208 3226 3239 3560 3705 3721 3725 3728 3784 3795 3800 3804 3814", "B3LYP-D4_atoms_Å": "Ga 0.000 0.000 0.000; C -3.743 1.874 0.700; C -4.856 2.182 1.498; C -4.849 1.642 2.774; C -3.780 0.828 3.243; C -2.681 0.528 2.456; C -2.676 1.074 1.158; N -1.782 0.993 0.116; N -2.226 1.664 -0.910; N -3.385 2.193 -0.581; H -5.671 2.805 1.128; H -5.688 1.844 3.443; H -3.834 0.429 4.258; H -1.861 -0.093 2.812; O 0.531 0.379 1.732; O -0.553 -0.448 -1.937; O 1.672 -1.119 -0.534; O -0.940 -1.766 0.461; O 0.937 1.639 -0.823; H -3.891 2.759 -1.264; H 1.403 0.007 1.923; H 0.183 -0.644 -2.542; H -1.103 0.226 -2.377; H 1.730 -1.986 -0.095; H 2.523 -0.676 -0.368; H -1.004 -2.441 -0.236; H -0.603 -2.213 1.256; H 1.321 1.543 -1.712; H 1.633 2.017 -0.258", "its_clusters_with_outer_waters": [{"hydrogen_bonds_given_to_the_outer_waters": 8, "hydrogen_bonds_taken_from_them": 4, "ωB97M-V_charge_on_them_e": 0.51, "B3LYP-D4_bonds_to_the_centre_Å": {"ring N (like atom 1) of C₆H₅N₃": [2.086], "OH": [1.909], "H₂O": [2.016, 2.029, 2.037, 2.052]}, "ωB97M-V_chemical_potential_less_that_with_no_outer_waters_kJ_per_mol": -52.2}], "the_first_cluster's_B3LYP-D4_atoms_Å": "Ga 0.000 0.000 0.000; C -3.678 1.792 1.260; C -4.837 1.825 2.055; C -5.053 0.715 2.855; C -4.156 -0.390 2.865; C -3.015 -0.420 2.081; C -2.780 0.704 1.266; N -1.777 1.024 0.380; N -2.017 2.200 -0.137; N -3.137 2.670 0.368; H -5.518 2.676 2.037; H -5.937 0.681 3.495; H -4.380 -1.240 3.513; H -2.338 -1.270 2.092; O 0.326 -0.097 1.878; O -0.359 0.042 -2.005; O 1.730 -1.026 -0.402; O -1.032 -1.744 -0.094; O 0.968 1.745 -0.283; H -3.489 3.610 0.057; H 1.272 -0.258 2.012; H 0.415 -0.291 -2.540; H -0.564 0.947 -2.373; H 1.786 -1.936 0.018; H 2.534 -0.521 -0.102; H -0.966 -2.197 -0.949; H -0.882 -2.436 0.628; H 1.618 1.729 -1.045; H 1.492 2.061 0.500; O 1.876 -0.764 -3.209; H 2.125 -1.302 -2.436; H 1.970 -1.332 -4.013; O -2.382 -5.562 2.016; H -2.007 -6.420 1.762; H -3.154 -5.453 1.437; O 2.464 2.498 1.839; H 1.715 2.494 2.490; H 2.792 3.410 1.810; O 1.864 -3.467 0.622; H 2.566 -3.569 1.283; H 1.016 -3.593 1.114; O -0.591 -3.501 1.785; H -0.597 -2.996 2.637; H -1.235 -4.245 1.872; O -4.080 5.117 -0.435; H -4.150 5.203 -1.400; H -3.514 5.857 -0.163; O 0.138 2.204 3.198; H 0.110 1.315 2.739; H 0.110 2.005 4.145; O 3.815 0.515 0.360; H 4.614 0.137 0.756; H 3.471 1.170 1.006; O 2.088 -2.223 -5.509; H 2.996 -2.490 -5.725; H 1.586 -3.054 -5.499; O 2.887 1.597 -2.125; H 2.625 0.809 -2.650; H 3.482 1.242 -1.434; O -0.982 2.535 -2.775; H -1.295 2.714 -1.862; H -0.174 3.063 -2.873; O -0.474 -1.748 3.854; H 0.316 -1.863 4.403; H -0.209 -1.091 3.153"}], "run_times": ["a search by a learned potential (OrbMol-v2, with a cheap continuum), with single points by B3LYP-D4 in C-PCM water in PySCF, 3 runs (3 to 22 atoms): 18 to 231 s each on 8 vCPUs (AMD EPYC).", "relaxation of the likeliest forms by B3LYP-D4 in C-PCM water, in PySCF (19 atoms): 287 s on 8 vCPUs (AMD EPYC).", "a search by a learned potential (OrbMol-v2, with a cheap continuum), with single points and forces by B3LYP-D4 in C-PCM water in PySCF (22 atoms): 124 s on 8 vCPUs (Intel Xeon).", "relaxation of the likeliest forms by B3LYP-D4 in C-PCM water, in PySCF, 2 runs (3 to 13 atoms): 17 to 59 s each on 4 vCPUs (AMD EPYC).", "vibrations by B3LYP-D4 in C-PCM water, in PySCF, 2 runs (3 to 13 atoms): 5 to 371 s each on 4 vCPUs (AMD EPYC).", "def2-TZVPD single points in PySCF, in four functionals in SMD water, and in ωB97M-V also in C-PCM and a vacuum, 5 runs (3 to 19 atoms): 11 to 355 s each on 4 vCPUs (AMD EPYC, Intel Xeon).", "vibrations by B3LYP-D4 in C-PCM water, in PySCF, 3 runs (19 to 29 atoms): 291 to 1,439 s each on 16 vCPUs (AMD EPYC, Intel Xeon).", "a search of outer waters by a learned potential (OrbMol-v2, with a cheap continuum), 7 runs (49 to 65 atoms): 715 to 1,631 s each on 32 vCPUs (AMD EPYC, Intel Xeon).", "relaxation with outer waters by B3LYP-D4 in C-PCM water, in PySCF, 6 runs (49 to 55 atoms): 421 to 1,029 s each on 16 vCPUs (AMD EPYC, Intel Xeon).", "vibrations with outer waters by B3LYP-D4 in C-PCM water, in PySCF, 16 runs (49 to 65 atoms): 1,008 to 4,330 s each on 32 vCPUs (AMD EPYC, Intel Xeon).", "def2-TZVPD single points in PySCF, in three functionals in SMD water, 6 runs (49 to 55 atoms): 663 to 1,044 s each on 16 vCPUs (AMD EPYC).", "a search by a learned potential (OrbMol-v2, with a cheap continuum), with single points by B3LYP-D4 in C-PCM water in PySCF (29 atoms): 407 s on 16 vCPUs (Intel Xeon).", "relaxation of the likeliest forms by B3LYP-D4 in C-PCM water, in PySCF, 2 runs (29 atoms): 986 to 1,130 s each on 16 vCPUs (AMD EPYC).", "a search by a learned potential (OrbMol-v2, with a cheap continuum), with single points and forces by B3LYP-D4 in C-PCM water in PySCF, 2 runs (29 atoms): 704 to 965 s each on 16 vCPUs (AMD EPYC).", "def2-TZVPD single points in PySCF, in four functionals in SMD water, and in ωB97M-V also in C-PCM and a vacuum, 5 runs (26 to 29 atoms): 687 to 871 s each on 8 vCPUs (AMD EPYC).", "relaxation with outer waters by B3LYP-D4 in C-PCM water, in PySCF (65 atoms): 1,101 s on 32 vCPUs (AMD EPYC).", "def2-TZVPD single points in PySCF, in three functionals in SMD water (65 atoms): 1,438 s on 32 vCPUs (AMD EPYC)."]}